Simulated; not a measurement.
{"formula": "Ag3MnI2F6", "space_group": "C2/m", "property": "orbital make-up of the electronic states", "method": {"name": "r²SCAN+U (U = 1.7 eV on Mn), with Löwdin's projections of the states", "program": "our DFT code", "known_error": "In our tests on eleven compounds of Cr to Ni, VASP's U, which acts on other orbitals than our DFT code's, gave the d states 1 to 9 points more of the valence edge, in one made the lowest empty state another band's, and moved the d states' centre up by up to 0.4 eV and the anion's p down by up to 0.6 in the five where those were compared, while another choice of orbitals often changes a share by 10 to 60% of itself."}, "notes": ["Our DFT code projects the states on free atoms' orbitals, made orthogonal by Löwdin's method, and our own script averages over energy, so counts and shares are approximate.", "A shell's centre is the mean energy of the middle 80% of its filled states, over all its element's atoms, and its marks are the means around their 10% and 90% points. Its count includes its share of the bonds, so a formally empty shell has one too.", "What a shell has below the lowest energy that is counted, as in the 2s bands of N, O and F, is left out, so its count can be short.", "Energies are from the Fermi level, and states are counted down to −12 eV. A shell may have gaps between its marks, so its centre is a mean and needn't be a level. Weight in a distant band can pull a mark far out, and the centre too.", "The U lowers the filled states of the shell that it acts on and raises the empty ones, so these figures depend on its size.", "Densities of states are of both spins, and are converged to about 5%, except beside narrow peaks and in dips. Those at the Fermi level are averaged over about 0.1 eV, so beside a steep edge they take in its tail.", "The rest of the states lies in shells that aren't named, such as most elements' outer s, or in no orbital, as between the atoms. Most metals' empty p shells aren't projected on, so their neighbours' counts and shares take in part of that weight.", "These states are calculated without spin–orbit coupling, which would split I 5p.", "The remaining notes are on the crystal's structure and ground state.", "r²SCAN+U can choose the wrong magnetic order, or give one to a crystal that really has none."], "caution": "The crystal's structure or ground state is in some doubt; see the notes after the results.", "values": {"filled_shells": {"Ag 4d": {"electrons_per_atom": 9.8, "centre_eV": -2.48, "lower_mark_eV": -4.0, "upper_mark_eV": -1.2}, "Mn 3d": {"electrons_per_atom": 4.6, "centre_eV": -5.15, "lower_mark_eV": -6.6, "upper_mark_eV": -2.3}, "I 5p": {"electrons_per_atom": 5.1, "centre_eV": -2.19, "lower_mark_eV": -4.6, "upper_mark_eV": -0.3}, "F 2p": {"electrons_per_atom": 5.6, "centre_eV": -3.92, "lower_mark_eV": -5.8, "upper_mark_eV": -2.2}}, "states_at_the_fermi_level_per_eV_per_atom": 0.38, "mean_states_per_eV_per_atom_in_ranges_from_the_fermi_level": {"−1.5 to 0 eV": 0.54, "−0.3 to 0 eV": 0.63, "0 to 0.3 eV": 0.22, "0 to 1.5 eV": 0.056}, "shares_at_the_fermi_level_percent": {"I 5p": 54, "Ag 4d": 29, "F 2p": 7, "Mn 3d": 1, "the rest": 9}, "states_at_the_fermi_level_per_eV_per_atom_of_its_element": {"Ag 4d": 0.44, "Mn 3d": 0.045, "I 5p": 1.25, "F 2p": 0.057}}, "structure": {"cell": {"a": 12.724, "b": 6.409, "c": 5.512, "beta": 91.13}, "sites": [["Ag", "2a", 0, 0, 0], ["Ag", "4f", 0.25, 0.25, 0.5], ["Mn", "2d", 0, 0.5, 0.5], ["I", "4i", 0.2055, 0, 0.889], ["F", "4i", 0.3816, 0, 0.3099], ["F", "8j", 0.0604, 0.2967, 0.3175]], "relaxed_in": "r²SCAN+U (U = 1.7 eV on Mn)", "starting_structure": "a calculated one from the Alexandria database"}, "ground_state": {"method": "r²SCAN+U", "program": "our DFT code", "energy_above_hull_meV_per_atom": 57, "magnetic_order": "ferromagnetic"}, "notes_on_the_results": {"notes": ["Within 1.5 eV of the Fermi level the density of states, per eV and atom and averaged over about 0.1 eV, is highest (1.15) at −1.45 eV. Within 1.5 eV of the Fermi level it is lowest (0.000) at +1.20 eV.", "The remaining notes are on the crystal's structure and ground state.", "The electrons with a U may settle in several states, and this is the lowest that a search found in this cell.", "The ground state's Fermi level lies about 0.6 eV below a gap of about 1.1 eV, with 1 hole between them for every 12 atoms.", "The crystal comes out as a metal with its U, which suits insulators: a U favours moments, and an order of charges or orbitals that would open a gap can be missed."]}, "run_times": {"this_property": ["Our DFT code, r²SCAN+U single point with density of states, 2 runs (12 atoms, 12×12×12 k-mesh for the density of states, spin-polarised): 3.1 min (252 k-points) and 5.0 min (10×10×10 k-mesh) on 16 vCPUs (Intel Xeon)."]}}